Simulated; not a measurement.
{"formula": "Tl4Tb3ErS8", "space_group": "R-3m", "property": "band gap", "method": {"name": "HSE06, without phonons or spin–orbit coupling, but for the values that name the coupling", "program": "our DFT code", "known_error": "In our tests on six semiconductors with 4f electrons in the core, HSE06's gap was narrower than the measured one, mostly an edge of absorption, by 0.35 eV on average and by up to 0.6."}, "notes": ["Whether the gap is direct is left open, since the calculated cell is nearly 4 copies of a smaller one, whose bands it folds together.", "Real 4f levels can lie within the gap, and absorb light below it.", "The remaining notes are on the crystal's structure and ground state.", "Tb and Er are calculated as trivalent, with their 4f electrons held in the core, so those moments and levels are left out. Their PAW files are pslibrary's, regenerated with an added f projector that was set by agreement with VASP.", "The ground state's values with spin–orbit coupling are our DFT code's without it, plus the changes that VASP finds in r²SCAN, since our DFT code can't add it with our PAW files that hold 4f electrons in the core."], "caution": "The crystal's structure or ground state is in some doubt; see the notes after the results.", "values": {"band_gap_eV": 2.04, "gap_type": null, "least_direct_gap_eV": null, "band_gap_with_spin_orbit_eV": 1.9}, "structure": {"cell": {"a": 7.981, "c": 22.373}, "sites": [["Tl", "3a", 0, 0, 0], ["Tl", "9e", 0.5, 0, 0], ["Tb", "9d", 0.5, 0, 0.5], ["Er", "3b", 0, 0, 0.5], ["S", "6c", 0, 0, 0.2338], ["S", "18h", 0.165, 0.835, 0.5666]], "relaxed_in": "r²SCAN+rVV10", "starting_structure": "a calculated one from the Alexandria database"}, "ground_state": {"method": "r²SCAN+rVV10", "program": "our DFT code", "energy_above_hull_meV_per_atom": 1, "band_gap_eV": 1.71, "band_gap_with_spin_orbit_eV": 1.57, "magnetic_order_without_4f_moments": "none"}, "notes_on_the_results": {"notes": ["The gap with spin–orbit coupling is HSE06's, less the 0.14 eV that the coupling takes from the gap in VASP's r²SCAN on this structure. That is only an estimate, and may be too wide, since VASP's band edges weren't searched for. The coupling can't be added in our DFT code, since our PAW files with 4f electrons in the core are only scalar-relativistic.", "The remaining notes are on the crystal's structure and ground state.", "The ground state's band edges weren't searched for again with spin–orbit coupling, so its gap with that may be too wide."]}, "run_times": {"this_property": ["Our DFT code, HSE06 single point with band energies (16 atoms, 25 k-points, bands at 1 k-point): 84 s on 16 vCPUs (Intel Xeon)."]}}